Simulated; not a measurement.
{"formula": "Sc2Pt4InGe", "space_group": "Amm2", "property": "optical response and colour of a metal", "method": {"name": "r²SCAN", "program": "dft", "known_error": "In our tests on 21 metals, its reflectance near 633 nm missed the measured one by 4 percentage points in the median, but by 19 to 28 in copper, TiN and AuAl₂, and in an earlier test by 38 in VN."}, "notes": ["The spectrum is that of independent particles, without local fields or spin–orbit coupling. The free electrons' damping isn't calculated, but taken as 0.1 eV. The transitions between bands are smeared by 0.1 eV, and their lifetimes, which would smooth peaks and dips, are left out.", "A reflectance is a flat surface's at normal incidence, and the colour is that of its mirror reflection in daylight. They and ε are means over polarisations. The film is free-standing and has that mean ε, and the sunlight is AM1.5G. The sphere is far smaller than the wavelength, and a value for a range is a mean over photon energy.", "The lowest plasmon is taken as the first energy at which ε₁ rises through zero with an ε₂ under 2, or under 5 if that zero is sharp. The strongest peak of energy loss can lie far higher. Over 8 eV ε₁ often grazes zero, so the plasmon can be many eV wide, and another zero could have counted. Its energy hasn't been tested against measurement."], "values": {"unscreened_plasma_energy_of_free_electrons_eV": 3.26, "least_unscreened_plasma_energy_over_polarisations_eV": 2.3, "polarisation_of_plasmon_and_onset": "along b", "lowest_plasmon_eV": 12.4, "interband_onset_eV": null, "reflectance_percent": {"450 nm": 44, "550 nm": 48, "633 nm": 51, "650 nm": 52}, "permittivity_at_633_nm": {"ε1": 1.0, "ε2": 18}, "interband_ε2": {"0.5 eV": 40, "0.75 eV": 26, "1 eV": 27, "1.25 eV": 30, "1.5 eV": 28, "2 eV": 18, "3 eV": 13, "5 eV": 11}, "colour_CIELAB": {"L*": 75, "a*": 2, "b*": 5, "C*": 5}, "sunlight_absorbed_by_an_opaque_piece_percent": 47, "daylight_through_a_10_nm_film_percent": 28, "width_of_hyperbolic_range_eV": 0.1, "absorption_of_a_small_sphere_in_water_um2_per_um3": {"400 to 700 nm": 15, "700 to 1350 nm": 5.0}, "mean_interband_ε2_from_800_to_2500_nm": 29}, "structure": {"cell": {"a": 7.279, "b": 3.449, "c": 11.194}, "sites": [["Sc", "2a", 0, 0, 0], ["Sc", "2b", 0.5, 0, 0.0556], ["Pt", "4c", 0.2134, 0, 0.6452], ["Pt", "4c", 0.3079, 0, 0.4027], ["In", "2a", 0, 0, 0.2731], ["Ge", "2b", 0.5, 0, 0.7812]], "relaxed_in": "r²SCAN", "starting_structure": "a guess, made by putting other elements into a known structure and scaling its cell"}, "ground_state": {"method": "r²SCAN", "program": "dft", "energy_above_hull_meV_per_atom": 77, "magnetic_order": "none"}, "notes_on_the_results": {"notes": ["The free electrons' plasma energy is 3.26 eV (2.7 along a, 4.4 along b and 2.3 along c). The plasmon is given for light polarised along b, where the crystal conducts best. That polarisation's ε₁ first rises through zero at 1.05 eV, but with an ε₂ of 24 that is too damped to count as a plasmon. The lowest zero that is sharp, or has little loss, is the plasmon at 12.40 eV.", "For light polarised along b, the ε₂ of the transitions between bands is already over 1 at 0.3 eV, the lowest energy that is looked at, so no onset is given. A clear window, in which it stays under 1 just above the plasmon, is looked for only where the plasmon lies under 5 eV.", "At 633 nm, by axis, ε is 6.5 + 14i along a, −2.6 + 14i along b and −0.81 + 26i along c. Depending on the polarisation, it reflects 43% along a, 52% along b and 59% along c, a contrast of 16 points.", "The absorption of a small sphere of it in water has no strong, clear peak between 0.5 and 5 eV, but rises to 50 μm² per μm³ by 5 eV. The sphere's plasmon needs ε₁ near −3.5 and a small ε₂.", "From 0.60 eV to 0.70 eV the crystal is hyperbolic: ε₁ is negative for one polarisation and positive for another, and in both larger in size than ε₂. The loss matters least at 0.63 eV, where ε is −4.0 + 47i along a, −43 + 38i along b and 24 + 20i along c. Its lower end is set by the positive ε₁, and just beyond it ε is 20 + 20i along c. Its upper end is set by the negative ε₁, and just beyond it ε is −30 + 31i along b."]}, "run_times": {"this_property": ["r²SCAN single point with independent-particle optics (8 atoms, 432 k-points, 216-point k-mesh for the optics, 135 bands, k·p interpolation between the k-points): 1.9 min on 4 vCPUs (AMD EPYC)."]}}